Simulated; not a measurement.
{"formula": "ZrNbW", "space_group": "Imma", "property": "electric field gradients and quadrupole couplings", "method": {"name": "r²SCAN", "program": "dft", "known_error": "In our tests on 74 crystals, 83 quadrupole couplings of various elements lay typically 10% from the measured ones, and within 25% four times in five, though small ones can be far off."}, "notes": ["The gradients are for atoms at rest. Vzz is the tensor's principal value of largest size. A coupling is the size of eQVzz/h, for the isotope's tabulated quadrupole moment Q (Stone, IAEA, INDC(NDS)-0833, 2021).", "Spin–orbit coupling is left out, which can move the gradients at and beside W. In our tests it moved some heavy elements' by next to nothing, and Bi's in Bi₂Se₃ by over half.", "We haven't compared a gradient at W with measurement, so the known error doesn't cover it."], "caution": "Some of these results are doubtful; see the notes after them.", "values": {"sites": {"Zr": {"Vzz_1e21_V_per_m2": 1.21, "asymmetry": 0.6, "isotope": "91Zr", "quadrupole_coupling_size_MHz": 5.13, "highest_NQR_line_MHz": 1.45}, "Nb": {"Vzz_1e21_V_per_m2": 3.85, "asymmetry": 0.63, "Vzz_axis": "at 73° to its shortest bond (to W)", "isotope": "93Nb", "quadrupole_coupling_size_MHz": 29.8, "highest_NQR_line_MHz": 4.8}, "W": {"Vzz_1e21_V_per_m2": 9.94, "asymmetry": 0.83}}}, "structure": {"cell": {"a": 5.411, "b": 5.527, "c": 7.735}, "sites": [["Zr", "4e", 0, 0.25, 0.6236], ["Nb", "4a", 0, 0, 0], ["W", "4c", 0.25, 0.25, 0.25]], "relaxed_in": "r²SCAN", "starting_structure": "a calculated one from the Alexandria database"}, "ground_state": {"method": "r²SCAN", "program": "dft", "energy_above_hull_meV_per_atom": 37, "magnetic_order": "none"}, "notes_on_the_results": {"notes": ["By Löwdin's projections, Nb's d orbitals hold 4.46 electrons, and dxy + dx²−y² − (dxz + dyz)/2 − dz² is −0.02, with z along the axis of Vzz. These counts move charge from anions to cations, so they compare only between sites with like neighbours, and to about 0.03 electron. A positive imbalance makes Vzz more positive, but uneven p orbitals, which aren't counted, often outweigh it.", "At Zr and W, a coarser mesh of k-points may change the gradient by up to a quarter, or by 0.04 × 10²¹ V/m² where it is small.", "Where the asymmetry is near 1, Vzz's sign and axis say little."]}, "run_times": {"this_property": ["r²SCAN single point with electric field gradients, 2 runs (6 atoms): 10 s (12×12×12 k-mesh) and 14 s (15×15×15 k-mesh) on 16 vCPUs (AMD EPYC).", "r²SCAN single point (6 atoms, 9×9×9 k-mesh): 21 s on 4 vCPUs (AMD EPYC).", "Together these used 7.8 vCPU-minutes."]}}